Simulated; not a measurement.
{"formula": "Sc5ZrAu6", "space_group": "Immm", "property": "Mössbauer parameters", "of": {"nucleus": "197Au"}, "method": {"name": "r²SCAN", "program": "dft", "known_error": "Those of linear gold(I) were 11 to 38% too small, and those of square-planar gold(III) up to 1.9 mm/s off, most of all where the measured one is near zero. These runs use the DFT code's usual PAW data, as the ground state did."}, "notes": ["The hyperfine field rests on the calculated magnetic order, leaves out its orbital and dipolar parts, which can be as large, and isn't given as a value. It has hardly been tested at this nucleus, and may be several times off.", "Spin–orbit coupling is left out, which can move the gradients at and beside Au. In our tests it moved some heavy elements' by next to nothing, and Bi's in Bi₂Se₃ by over half.", "The gradients are those of the magnetic state, whose order, uneven filling of the orbitals or slight distortion can give a site a gradient or an asymmetry that the structure's symmetry forbids.", "The line was fitted to shifts from −1.47 to +2.45 mm/s, so one outside that range may be further off.", "The remaining notes are on the crystal's structure and ground state.", "r²SCAN can give a metal moments that are too large, or that the real one lacks, and can choose the wrong order."], "caution": "The crystal's structure or ground state is in some doubt; see the notes after the results.", "values": {"sites": {"Au1": {"isomer_shift_mm_per_s": null, "quadrupole_splitting_mm_per_s": -2.03, "Vzz_1e21_V_per_m2": -18.5, "asymmetry": 0.44, "Vzz_axis": "along b (towards a neighbouring Au)", "contact_hyperfine_field_T": null}, "Au2": {"isomer_shift_mm_per_s": null, "quadrupole_splitting_mm_per_s": -0.99, "Vzz_1e21_V_per_m2": -9.34, "asymmetry": 0.16, "Vzz_axis": "at 61° to its shortest bond (to Sc)", "contact_hyperfine_field_T": null}}}, "structure": {"cell": {"a": 4.735, "b": 7.024, "c": 14.01}, "sites": [["Sc", "2a", 0, 0, 0], ["Sc", "4i", 0, 0, 0.3462], ["Sc", "4j", 0.5, 0, 0.1749], ["Zr", "2d", 0.5, 0, 0.5], ["Au", "4h", 0, 0.2815, 0.5], ["Au", "8l", 0, 0.2306, 0.1698]], "relaxed_in": "r²SCAN", "starting_structure": "a calculated one from the Alexandria database"}, "ground_state": {"method": "r²SCAN", "program": "dft", "energy_above_hull_meV_per_atom": 25, "magnetic_order": "antiferromagnetic", "kind_of_order_is_decided_in_this_method": false}, "notes_on_the_results": {"notes": ["The parameters are for atoms at rest. Velocities are for the γ ray of 77.3 keV. The splitting has the sign of eQVzz, for the ground level's tabulated quadrupole moment Q of +547 mb (Stone, IAEA, INDC(NDS)-0833, 2021). A site's number counts its element's sites in the structure's order.", "At Au1 the isomer shift comes out as +5.68 mm/s.", "At Au1 the calculation gives a contact hyperfine field of size 18.2 T.", "At Au2 the isomer shift comes out as +5.54 mm/s.", "At Au2 the calculation gives a contact hyperfine field of size 11.2 to 12.1 T.", "By Löwdin's projections in the DFT code, Au1's d orbitals hold 9.58 electrons, and dxy + dx²−y² − (dxz + dyz)/2 − dz² is +0.03, with z along the axis of Vzz; Au2's d orbitals hold 9.59 electrons, and dxy + dx²−y² − (dxz + dyz)/2 − dz² is +0.01, with z along the axis of Vzz. These counts move charge from anions to cations, so they compare only between sites with like neighbours, and to about 0.03 electron. A positive imbalance makes Vzz more positive, but uneven p orbitals, which aren't counted, often outweigh it.", "The isomer shift is against a source in Pt, from the density at the nucleus by a straight line that is fitted to the measured shifts of 12 sites. It misses those by nearly a fifth of their range, so the shift isn't given as a value.", "The remaining notes are on the crystal's structure and ground state.", "The magnetic order is undecided, since the lowest states are too close to rank with confidence."]}, "run_times": {"this_property": ["r²SCAN single point with electric field gradients (24 atoms, 432 k-points, spin-polarised): 4.5 min on 16 vCPUs (Intel Xeon).", "r²SCAN single point with electric field gradients on a coarser k-mesh as a check, 3 runs (24 atoms, 240 k-points, spin-polarised): 3.0 to 5.1 min each on 16 vCPUs (Intel Xeon), summing to 12 min.", "r²SCAN search for the lowest filling of the orbitals with electric field gradients on a coarser k-mesh as a check (24 atoms, 240 k-points, spin-polarised): 4.9 min on 16 vCPUs (Intel Xeon).", "r²SCAN single point (24 atoms, 240 k-points, spin-polarised): 4.2 min on 16 vCPUs (Intel Xeon).", "Together these used 6.7 vCPU-hours."]}}